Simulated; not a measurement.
{"formula": "K4CdAs2", "space_group": "R-3m", "property": "Seebeck coefficient against doping and temperature", "of": {"carriers": "holes"}, "method": {"name": "Boltzmann equation at a constant relaxation time, on r²SCAN's bands with spin–orbit coupling and without rVV10", "program": "The DFT code and BoltzTraP2 26.3.1", "known_error": "In our only tests with gaps over 1 eV in r²SCAN, on three oxides and TiCoSb, whose gaps reach 2.2 eV, it fell short of all 14 measured coefficients, typically by a third. Our checks add no k-points between the lines that a note describes, so a value can occasionally be off by several times what they show, above all where many bands cross near an edge, as in a supercell."}, "notes": ["Each mass is that of one parabolic band with as many holes and the same conductivity or Seebeck coefficient. Those are of the holes alone, and count the undoped crystal's own among them.", "The values without an axis are for grains of all orientations side by side.", "While one sign of carrier conducts, the coefficient depends on how the relaxation time changes with energy, and not on its length. The second set of values has scattering in proportion to the density of states, which in doped crystals missed measurements by more, nearly always falling short, and sometimes had the wrong sign.", "Doping only moves the Fermi level in the static crystal's bands, which is crude at 10²¹ per cm³. Phonon drag and polarons are left out, and whether the crystal can be so doped or so heated isn't calculated."], "caution": "Some of these results are doubtful; see the notes after them.", "values": {"net_doping_per_cm3": [1e+18, 1e+19, 1e+20, 1e+21], "seebeck_coefficient_microvolt_per_K": {"300 K": [743, 545, 347, 153], "600 K": [783, 587, 388, 187], "900 K": [-211, 567, 406, 204]}, "seebeck_coefficient_with_scattering_by_density_of_states_microvolt_per_K": {"300 K": [718, 520, 325, 161], "600 K": [606, 616, 421, 228], "900 K": [-606, -301, 419, 246]}, "seebeck_coefficient_by_axis_microvolt_per_K": {"a": {"300 K": [748, 549, 352, 158], "600 K": [788, 591, 392, 190], "900 K": [-62, 582, 407, 205]}, "c": {"300 K": [712, 514, 315, 113], "600 K": [741, 551, 352, 148], "900 K": [-547, 426, 388, 192]}}, "conductivity_over_relaxation_time_1e18_per_ohm_m_s": {"300 K": [0.0071, 0.071, 0.7, 6.0], "600 K": [0.0048, 0.047, 0.47, 4.3], "900 K": [0.013, 0.039, 0.38, 3.5]}, "conductivity_over_relaxation_time_by_axis_1e18_per_ohm_m_s": {"a": {"300 K": [0.0093, 0.092, 0.91, 8.0], "600 K": [0.0064, 0.064, 0.64, 5.9], "900 K": [0.014, 0.053, 0.52, 4.8]}, "c": {"300 K": [0.0027, 0.027, 0.27, 2.1], "600 K": [0.0014, 0.014, 0.14, 1.1], "900 K": [0.012, 0.011, 0.096, 0.84]}}, "undoped_seebeck_coefficient_microvolt_per_K": {"600 K": -745, "900 K": -510}, "undoped_seebeck_coefficient_with_scattering_by_density_of_states_microvolt_per_K": {"600 K": -788, "900 K": -510}, "undoped_seebeck_coefficient_by_axis_microvolt_per_K": {"a": {"600 K": -698, "900 K": -478}, "c": {"600 K": -818, "900 K": -558}}, "undoped_conductivity_over_relaxation_time_1e18_per_ohm_m_s": {"600 K": 0.00074, "900 K": 0.032}, "undoped_conductivity_over_relaxation_time_by_axis_1e18_per_ohm_m_s": {"a": {"600 K": 0.00068, "900 K": 0.029}, "c": {"600 K": 0.00086, "900 K": 0.038}}, "undoped_carriers_of_each_sign_per_cm3": {"600 K": 7200000000000000.0, "900 K": 3.3e+17}, "fermi_level_below_the_valence_band_top_eV": {"300 K": [-0.17, -0.11, -0.05, 0.02], "600 K": [-0.39, -0.27, -0.15, -0.02], "900 K": [-0.61, -0.44, -0.26, -0.07]}, "conductivity_mass_in_electron_masses": {"300 K": [4.0, 4.0, 4.0, 4.7], "600 K": [5.9, 5.9, 6.0, 6.6], "900 K": [7.4, 7.4, 7.5, 8.0]}, "seebeck_mass_in_electron_masses": {"300 K": [6.9, 6.9, 6.9, 6.3], "600 K": [4.8, 4.8, 4.7, 4.3], "900 K": [3.7, 3.7, 3.6, 3.3]}, "highest_power_factor_over_relaxation_time_1e10_W_per_m_K2_s": {"300 K": 15, "600 K": 15, "900 K": 15}, "doping_at_that_power_factor_per_cm3": {"300 K": 7e+20, "600 K": 9e+20, "900 K": 1e+21}, "seebeck_coefficient_at_that_power_factor_microvolt_per_K": {"300 K": 188, "600 K": 197, "900 K": 204}, "gap_of_these_bands_eV": 1.02}, "structure": {"cell": {"a": 5.74, "c": 27.667}, "sites": [["K", "6c", 0, 0, 0.208], ["K", "6c", 0, 0, 0.391], ["Cd", "3a", 0, 0, 0], ["As", "6c", 0, 0, 0.0895]], "relaxed_in": "r²SCAN+rVV10", "starting_structure": "a measured one from the Crystallography Open Database"}, "ground_state": {"method": "r²SCAN+rVV10", "program": "dft", "energy_above_hull_meV_per_atom": 0, "magnetic_order": "none"}, "notes_on_the_results": {"notes": ["The undoped crystal's own electrons and holes change the coefficient by 10 μV/K or more up to 10¹⁹ per cm³ at 900 K, and the second set's often at heavier doping and lower temperature too. Those values, of which some even have their sign reversed, hang on the gap, and on giving electrons and holes the same relaxation time. r²SCAN usually makes a gap too narrow. HSE06 gives these bands a gap of 1.28 eV.", "The bands have a gap of 1.02 eV, against a gap of 1.02 eV without spin–orbit coupling.", "Within 0.3 eV of their top, the valence bands have maxima at the zone-boundary point k = (0, 0.5, 1) (3 valleys), at Γ (one valley, 0.02 eV lower) and at Γ (one valley, 0.17 eV lower). Here k is in the reciprocal axes of the conventional cell. Valleys with a barrier of under 15 meV between them count as one. Where two bands cross, the interpolation can make the crossing look like a valley.", "The sums count the calculated bands' states within 1.2 eV of the band edges, with BoltzTraP2's limit on the Fermi function's argument (fd._FD_XMAX) set to 60. For the second set, our script finds the mean squared velocity at each energy in bins of 0.005 meV, on up to eight randomly shifted k-meshes.", "BoltzTraP2 interpolated the bands from 271 k-points that symmetry leaves distinct, and misses further points near the edges by about 1 meV. The crystal's lattice planes lie up to 9.2 Å apart, so each k-point near a band edge was put on a line of 16 across the zone, at right angles to those planes. As a check, the sums were repeated with lines of half as many, and with a Fourier series that is smoother from one line to the next, each time with other random shifts. That changes the given tables of Seebeck coefficients and conductivities by 2% or less, with a coefficient's size taken as at least 86 μV/K and at most 500.", "The undoped values hang on the gap, and the coefficient above all on the assumption that electrons and holes have the same relaxation time. At 600 K they hold only for a perfect crystal, since a real one's defects can outnumber so few carriers. At 300 K so few carriers cross the gap that they aren't given.", "The highest power factor is sought among the dopings of 10¹⁷ to 10²¹ per cm³ that give the coefficient the carriers' own sign, and leave the Fermi level within 0.5 eV of the gap. At 900 K it is still rising at one of those limits.", "The remaining notes are on the crystal's structure and ground state.", "At its size, the gap in r²SCAN+rVV10 is typically 20 to 40% too narrow, by our tests, and can be under half the real one."]}, "run_times": {"this_property": ["r²SCAN single point, 2 runs (7 atoms): 4 s (32 k-points) and 9 s (196 k-points) on 4 vCPUs (AMD EPYC).", "r²SCAN single point with band energies, 2 runs (7 atoms, 32 k-points): 7 s (bands at 19 k-points) and 9 s (bands at 40 k-points) on 4 vCPUs (AMD EPYC).", "r²SCAN+SOC single point with band energies, 3 runs (7 atoms, 32 k-points): from 8 s (bands at 22 k-points) to 14 s (bands at 85 k-points) on 16 vCPUs (AMD EPYC), summing to 31 s.", "r²SCAN+SOC single point with band energies (7 atoms, 32 k-points, bands at 178 k-points): 3.9 min on 4 vCPUs (Intel Xeon).", "BoltzTraP2, band interpolation and Boltzmann transport, 3 runs (7 atoms, 7 bands): from 8 s to 14 s (both of those: 271 irreducible k-points) on 4 vCPUs (AMD EPYC), summing to 32 s.", "BoltzTraP2, band interpolation and search for valleys (7 atoms, 7 bands, 99 irreducible k-points): 2 s on 4 vCPUs (Intel Xeon).", "Together these used 28 vCPU-minutes."]}}